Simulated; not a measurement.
{"formula": "Al7BN8", "space_group": "Cm", "property": "Seebeck coefficient against doping and temperature", "of": {"carriers": "holes"}, "method": {"name": "Boltzmann equation at a constant relaxation time, on r²SCAN's bands with spin–orbit coupling", "program": "The DFT code and BoltzTraP2 26.3.1"}, "notes": ["BoltzTraP2 interpolated the bands from 241 k-points that symmetry leaves distinct, and misses further points near the edges by about 1 meV.", "Each mass is that of one parabolic band with as many holes and the same conductivity or Seebeck coefficient.", "The values without an axis are for grains of all orientations side by side. In so low a symmetry the axes are the conductivity's principal ones, which are found anew at each doping and temperature.", "While one sign of carrier conducts, the coefficient depends on how the relaxation time changes with energy, and not on its length. The second set of values has scattering in proportion to the density of states, which in doped crystals missed measurements by more, nearly always falling short, and sometimes had the wrong sign.", "Doping only moves the Fermi level in the static crystal's bands, which is crude at 10²¹ per cm³. Phonon drag and polarons are left out, and whether the crystal can be so doped or so heated isn't calculated.", "The remaining notes are on the crystal's structure and ground state.", "The gap in r²SCAN is typically 20 to 30% too narrow, by our tests."], "caution": "Some of these results are doubtful; see the notes after them.", "structure": {"cell": {"a": 9.765, "b": 6.091, "c": 7.182, "beta": 132.7}, "sites": [["Al", "2a", 0, 0, 0], ["Al", "2a", 0.0951, 0, 0.6771], ["Al", "2a", 0.5158, 0, 0.004], ["Al", "4b", 0.2637, 0.2519, 0.5113], ["Al", "4b", 0.3422, 0.2446, 0.1726], ["B", "2a", 0.5887, 0, 0.6741], ["N", "2a", 0.3235, 0, 0.0039], ["N", "2a", 0.4203, 0, 0.6709], ["N", "2a", 0.7938, 0, 0.9766], ["N", "2a", 0.9055, 0, 0.6749], ["N", "4b", 0.0727, 0.2707, 0.5221], ["N", "4b", 0.1504, 0.2458, 0.1743]], "relaxed_in": "r²SCAN", "starting_structure": "an ordered model of a disordered alloy, made by putting other elements into a structure from the Materials Project or the Crystallography Open Database and relaxing it with the learned potential PET-OMat"}, "values": {"net_doping_per_cm3": [1e+18, 1e+19, 1e+20, 1e+21], "seebeck_coefficient_microvolt_per_K": {"300 K": [566, 369, 184, 88], "600 K": [699, 502, 310, 163], "900 K": [783, 585, 390, 214]}, "seebeck_coefficient_with_scattering_by_density_of_states_microvolt_per_K": {"300 K": [507, 310, 126, 4], "600 K": [604, 406, 213, 63], "900 K": [676, 478, 283, 115]}, "seebeck_coefficient_by_axis_microvolt_per_K": {"best conducting": {"300 K": [553, 355, 168, 62], "600 K": [667, 469, 277, 132], "900 K": [749, 551, 356, 186]}, "second": {"300 K": [612, 415, 229, 120], "600 K": [758, 560, 366, 197], "900 K": [826, 628, 431, 242]}, "third": {"300 K": [610, 413, 227, 121], "600 K": [756, 558, 364, 195], "900 K": [821, 623, 426, 236]}}, "conductivity_over_relaxation_time_1e18_per_ohm_m_s": {"300 K": [0.022, 0.22, 2.1, 14], "600 K": [0.016, 0.16, 1.6, 13], "900 K": [0.013, 0.13, 1.3, 12]}, "conductivity_over_relaxation_time_by_axis_1e18_per_ohm_m_s": {"best conducting": {"300 K": [0.052, 0.51, 4.5, 22], "600 K": [0.031, 0.31, 2.9, 20], "900 K": [0.022, 0.22, 2.1, 17]}, "second": {"300 K": [0.0079, 0.079, 0.82, 9.3], "600 K": [0.009, 0.09, 0.91, 9.7], "900 K": [0.0095, 0.095, 0.95, 9.7]}, "third": {"300 K": [0.0077, 0.077, 0.79, 8.8], "600 K": [0.0086, 0.086, 0.87, 9.2], "900 K": [0.0089, 0.089, 0.9, 9.1]}}, "fermi_level_below_the_valence_band_top_eV": {"300 K": [-0.11, -0.05, 0.02, 0.14], "600 K": [-0.29, -0.17, -0.04, 0.11], "900 K": [-0.5, -0.32, -0.14, 0.06]}, "conductivity_mass_in_electron_masses": {"300 K": [1.3, 1.3, 1.4, 2.1], "600 K": [1.7, 1.7, 1.8, 2.2], "900 K": [2.1, 2.1, 2.1, 2.3]}, "seebeck_mass_in_electron_masses": {"300 K": [1.8, 1.8, 1.8, 3.1], "600 K": [2.5, 2.5, 2.6, 3.5], "900 K": [3.1, 3.1, 3.2, 3.6]}, "highest_power_factor_over_relaxation_time_1e10_W_per_m_K2_s": {"300 K": 11, "600 K": 35, "900 K": 55}, "doping_at_that_power_factor_per_cm3": {"300 K": 1e+21, "600 K": 1e+21, "900 K": 1e+21}, "seebeck_coefficient_at_that_power_factor_microvolt_per_K": {"300 K": 88, "600 K": 163, "900 K": 214}, "with_a_coefficient_of_at_least_100_microvolt_per_K": {"highest_power_factor_over_relaxation_time_1e10_W_per_m_K2_s": {"300 K": 7.8}, "doping_at_that_power_factor_per_cm3": {"300 K": 5e+20}, "seebeck_coefficient_at_that_power_factor_microvolt_per_K": {"300 K": 100}}, "gap_of_these_bands_eV": 4.34}, "ground_state": {"method": "r²SCAN", "program": "dft", "energy_above_hull_meV_per_atom": 136, "magnetic_order": "none"}, "notes_on_the_results": {"notes": ["The bands have a gap of 4.34 eV, against a gap of 4.34 eV without spin–orbit coupling.", "Within 0.3 eV of their top, the valence bands have maxima at Γ (one valley), at Γ (one valley, 0.12 eV lower) and at Γ (one valley, 0.15 eV lower).", "The highest power factor is sought among the dopings of 10¹⁷ to 10²¹ per cm³ that give the coefficient the carriers' own sign, and leave the Fermi level within 0.5 eV of the gap. At 300, 600 and 900 K it is still rising at one of those limits. At 300 K its coefficient is under 100 μV/K in size, so the carriers' own conduction of heat would leave a poor thermoelectric."], "on_the_method": {"known_error": "In our only tests with gaps over 1 eV in r²SCAN, on three oxides and TiCoSb, whose gaps reach 2.2 eV, it fell short of all 14 measured coefficients, typically by a third."}}, "run_times": {"this_property": ["r²SCAN+SOC single point with band energies, 3 runs (16 atoms, 4×4×4 k-mesh): from 12 s (bands at 70 k-points) to 22 s (bands at 123 k-points) on 16 vCPUs (AMD EPYC), summing to 47 s.", "BoltzTraP2, band interpolation and Boltzmann transport (16 atoms, 20 bands, 241 irreducible k-points): 12 s on 4 vCPUs (AMD EPYC).", "BoltzTraP2, band interpolation and search for valleys (16 atoms, 20 bands, 241 irreducible k-points): 5 s on 4 vCPUs (AMD EPYC).", "Together these used 14 vCPU-minutes."]}}